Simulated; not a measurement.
{"material": "amorphous Ba₂Sc₂O₅ on GaN", "family": "amorphous insulators on GaN and silicon carbide", "design": {"channel": "GaN", "host": "Ba", "guest": "Sc", "share": 0.5, "nitrogen": 0}, "what": "one periodic stack of amorphous Ba₂Sc₂O₅ and GaN(0001), with two interfaces", "formula": "Ba22Ga120Sc22H18N120O64", "method": "Quenched from the melt with the learned potential PET-MAD, and partly relaxed in r²SCAN with the channel's inner planes held. The barriers use this stack's line-up, HSE06 edges for the channel, and dielectric-dependent PBE0 edges for the vibrating glass. The channel is two mirrored halves, whose backs are capped with hydrogen and face each other across a gap.", "check_against_measurements": {"summary": "Barriers for holes were compared with 18 photoemission values from three groups, mostly of simple oxides on GaN. A change of insulator within one group's values was 0.63 eV off, against 1.03 eV for predicting no change, but among the metal oxides alone it was hardly better than predicting no change. Barriers for electrons failed the same check (1.6 eV off, no better than no change), and oxynitrides, the interface's own dipole and the other properties are unchecked.", "properties": {"barrier for holes": {"bar": "missed, with an error in a change of 0.63 eV, where 0.5 was allowed and predicting no change gives 1.03", "least_change_taken_as_resolved": "0.65 eV"}}, "failed": {"barrier for electrons": "an error in a change of 1.63 eV, against a bar of 0.50 and 1.60 for predicting no change"}}, "known_limit": "Against 12 measured cases on GaN and SiC, ten of this method's conduction edges were within about 0.8 eV, as often high as low. MgO's was about 3 eV too low, and that of an oxide of Al and Ti 1.5 eV too high. So a change in the barrier for electrons between insulators was no better than predicting none.", "caveats": ["By our own rule, a cell is partly crystallised if its cations' strongest Bragg peak is over half a perfect crystal's. Glassy ones have 0.15 to 0.4 of it, and some lie between.", "The hybrid's gaps of these glasses can miss those of real films by about 2 eV either way. Silica's is 9.9 eV against a measured 8.9 (Afanas'ev and Stesmans, 2000), and MgO's barriers on GaN are 2.3 eV for holes and 0.1 for electrons, against a measured 1.2 and 2.8 (Supardan and colleagues, 2019)."], "quench_ps": 13.8, "partly_crystallised": false, "strongest_bragg_peak_of_the_cations": 0.202, "barriers_ev": {"electrons": 1.143, "holes": 0.441}, "r2scan_gap_at_one_k_point_ev": 1.874, "largest_force_left_ev_angstrom": 0.078, "structure_from_learned_potential": {"lattice_angstrom": [[9.567, 5.524, 0.0], [-9.567, 5.524, 0.0], [0.0, 0.0, 50.635]], "sites_fractional": [["Ga", 0.9989, 0.5069, 0.5566], ["Ga", 0.1672, 0.8339, 0.5438], ["Ga", 0.0079, 0.0091, 0.5527], ["Ga", 0.1694, 0.3413, 0.5584], ["Ga", 0.3424, 0.6822, 0.557], ["Ga", 0.3322, 0.171, 0.5549], ["Ga", 0.5103, 0.4928, 0.5542], ["Ga", 0.6648, 0.8294, 0.5537], ["Ga", 0.5007, 0.0139, 0.5536], ["Ga", 0.6762, 0.3384, 0.5544], ["Ga", 0.8351, 0.6758, 0.5542], ["Ga", 0.8238, 0.1517, 0.5552], ["N", 0.1701, 0.6664, 0.5416], ["N", 0.3314, 0.0042, 0.5405], ["N", 0.1713, 0.1785, 0.5416], ["N", 0.3408, 0.5083, 0.5447], ["N", 0.5049, 0.845, 0.5418], ["N", 0.5031, 0.3252, 0.5403], ["N", 0.667, 0.6665, 0.5407], ["N", 0.8342, 0.9946, 0.5408], ["N", 0.6715, 0.1711, 0.5408], ["N", 0.8366, 0.5092, 0.5417], ["N", 0.002, 0.838, 0.5402], ["N", 0.9957, 0.3329, 0.5448], ["Ga", 0.1671, 0.6627, 0.5021], ["Ga", 0.3364, 0.004, 0.5016], ["Ga", 0.1681, 0.1695, 0.5032], ["Ga", 0.3343, 0.5006, 0.5046], ["Ga", 0.5006, 0.8346, 0.5032], ["Ga", 0.5008, 0.3324, 0.5026], ["Ga", 0.6662, 0.6664, 0.5026], ["Ga", 0.8328, 0.9995, 0.5026], ["Ga", 0.6682, 0.1679, 0.5027], ["Ga", 0.8335, 0.5008, 0.5032], ["Ga", 0.997, 0.8335, 0.5013], ["Ga", 0.9994, 0.3325, 0.5047], ["N", 0.0, 0.5, 0.4902], ["N", 0.1667, 0.8333, 0.4902], ["N", 0.0, 0.0, 0.4902], ["N", 0.1667, 0.3333, 0.4902], ["N", 0.3333, 0.6667, 0.4902], ["N", 0.3333, 0.1667, 0.4902], ["N", 0.5, 0.5, 0.4902], ["N", 0.6667, 0.8333, 0.4902], ["N", 0.5, 0.0, 0.4902], ["N", 0.6667, 0.3333, 0.4902], ["N", 0.8333, 0.6667, 0.4902], ["N", 0.8333, 0.1667, 0.4902], ["Ga", 0.0, 0.5, 0.4515], ["Ga", 0.1667, 0.8333, 0.4515], ["Ga", 0.0, 0.0, 0.4515], ["Ga", 0.1667, 0.3333, 0.4515], ["Ga", 0.3333, 0.6667, 0.4515], ["Ga", 0.3333, 0.1667, 0.4515], ["Ga", 0.5, 0.5, 0.4515], ["Ga", 0.6667, 0.8333, 0.4515], ["Ga", 0.5, 0.0, 0.4515], ["Ga", 0.6667, 0.3333, 0.4515], ["Ga", 0.8333, 0.6667, 0.4515], ["Ga", 0.8333, 0.1667, 0.4515], ["N", 0.1667, 0.6667, 0.4389], ["N", 0.3333, 1.0, 0.4389], ["N", 0.1667, 0.1667, 0.4389], ["N", 0.3333, 0.5, 0.4389], ["N", 0.5, 0.8333, 0.4389], ["N", 0.5, 0.3333, 0.4389], ["N", 0.6667, 0.6667, 0.4389], ["N", 0.8333, 1.0, 0.4389], ["N", 0.6667, 0.1667, 0.4389], ["N", 0.8333, 0.5, 0.4389], ["N", 0.0, 0.8333, 0.4389], ["N", 1.0, 0.3333, 0.4389], ["Ga", 0.1667, 0.6667, 0.4002], ["Ga", 0.3333, 1.0, 0.4002], ["Ga", 0.1667, 0.1667, 0.4002], ["Ga", 0.3333, 0.5, 0.4002], ["Ga", 0.5, 0.8333, 0.4002], ["Ga", 0.5, 0.3333, 0.4002], ["Ga", 0.6667, 0.6667, 0.4002], ["Ga", 0.8333, 1.0, 0.4002], ["Ga", 0.6667, 0.1667, 0.4002], ["Ga", 0.8333, 0.5, 0.4002], ["Ga", 0.0, 0.8333, 0.4002], ["Ga", 1.0, 0.3333, 0.4002], ["N", 0.0, 0.5, 0.3876], ["N", 0.1667, 0.8333, 0.3876], ["N", 0.0, 0.0, 0.3876], ["N", 0.1667, 0.3333, 0.3876], ["N", 0.3333, 0.6667, 0.3876], ["N", 0.3333, 0.1667, 0.3876], ["N", 0.5, 0.5, 0.3876], ["N", 0.6667, 0.8333, 0.3876], ["N", 0.5, 0.0, 0.3876], ["N", 0.6667, 0.3333, 0.3876], ["N", 0.8333, 0.6667, 0.3876], ["N", 0.8333, 0.1667, 0.3876], ["Ga", 0.0, 0.5, 0.3489], ["Ga", 0.1667, 0.8333, 0.3489], ["Ga", 0.0, 0.0, 0.3489], ["Ga", 0.1667, 0.3333, 0.3489], ["Ga", 0.3333, 0.6667, 0.3489], ["Ga", 0.3333, 0.1667, 0.3489], ["Ga", 0.5, 0.5, 0.3489], ["Ga", 0.6667, 0.8333, 0.3489], ["Ga", 0.5, 0.0, 0.3489], ["Ga", 0.6667, 0.3333, 0.3489], ["Ga", 0.8333, 0.6667, 0.3489], ["Ga", 0.8333, 0.1667, 0.3489], ["N", 0.1667, 0.6667, 0.3363], ["N", 0.3333, 1.0, 0.3363], ["N", 0.1667, 0.1667, 0.3363], ["N", 0.3333, 0.5, 0.3363], ["N", 0.5, 0.8333, 0.3363], ["N", 0.5, 0.3333, 0.3363], ["N", 0.6667, 0.6667, 0.3363], ["N", 0.8333, 1.0, 0.3363], ["N", 0.6667, 0.1667, 0.3363], ["N", 0.8333, 0.5, 0.3363], ["N", 0.0, 0.8333, 0.3363], ["N", 1.0, 0.3333, 0.3363], ["H", 0.3333, 1.0, 0.3162], ["H", 0.1667, 0.1667, 0.3162], ["H", 0.3333, 0.5, 0.3162], ["H", 0.5, 0.8333, 0.3162], ["H", 0.6667, 0.6667, 0.3162], ["H", 0.6667, 0.1667, 0.3162], ["H", 0.8333, 0.5, 0.3162], ["H", 0.0, 0.8333, 0.3162], ["H", 1.0, 0.3333, 0.3162], ["Ga", 0.0001, 0.5056, 0.0081], ["Ga", 0.171, 0.8406, 0.0024], ["Ga", 0.9982, 0.0036, 0.9994], ["Ga", 0.1644, 0.3316, 0.9981], ["Ga", 0.3332, 0.6662, 0.9975], ["Ga", 0.3283, 0.1688, 0.9983], ["Ga", 0.4976, 0.4987, 0.9971], ["Ga", 0.6618, 0.832, 0.0002], ["Ga", 0.5017, 0.0041, 0.9984], ["Ga", 0.673, 0.3415, 0.9975], ["Ga", 0.8313, 0.6721, 0.9992], ["Ga", 0.8332, 0.1693, 0.0078], ["N", 0.1692, 0.67, 0.0133], ["N", 0.3389, 0.0084, 0.0128], ["N", 0.163, 0.1676, 0.013], ["N", 0.3307, 0.499, 0.011], ["N", 0.4961, 0.8347, 0.0122], ["N", 0.5021, 0.3342, 0.0109], ["N", 0.6635, 0.6656, 0.0125], ["N", 0.8311, 0.001, 0.0131], ["N", 0.667, 0.1721, 0.0121], ["N", 0.8335, 0.5066, 0.013], ["N", 0.9989, 0.8363, 0.0125], ["N", 0.0002, 0.3376, 0.0137], ["Ga", 0.1702, 0.6694, 0.0523], ["Ga", 0.3352, 0.0027, 0.0512], ["Ga", 0.1668, 0.1666, 0.051], ["Ga", 0.3339, 0.5002, 0.0501], ["Ga", 0.4992, 0.8334, 0.0507], ["Ga", 0.4996, 0.3336, 0.05], ["Ga", 0.6654, 0.6655, 0.0509], ["Ga", 0.8332, 0.9975, 0.0522], ["Ga", 0.6637, 0.1671, 0.0516], ["Ga", 0.8306, 0.5007, 0.0521], ["Ga", 0.9993, 0.8335, 0.0512], ["Ga", 0.0025, 0.3338, 0.0531], ["N", 0.0, 0.5, 0.0639], ["N", 0.1667, 0.8333, 0.0639], ["N", 0.0, 0.0, 0.0639], ["N", 0.1667, 0.3333, 0.0639], ["N", 0.3333, 0.6667, 0.0639], ["N", 0.3333, 0.1667, 0.0639], ["N", 0.5, 0.5, 0.0639], ["N", 0.6667, 0.8333, 0.0639], ["N", 0.5, 0.0, 0.0639], ["N", 0.6667, 0.3333, 0.0639], ["N", 0.8333, 0.6667, 0.0639], ["N", 0.8333, 0.1667, 0.0639], ["Ga", 0.0, 0.5, 0.1026], ["Ga", 0.1667, 0.8333, 0.1026], ["Ga", 0.0, 0.0, 0.1026], ["Ga", 0.1667, 0.3333, 0.1026], ["Ga", 0.3333, 0.6667, 0.1026], ["Ga", 0.3333, 0.1667, 0.1026], ["Ga", 0.5, 0.5, 0.1026], ["Ga", 0.6667, 0.8333, 0.1026], ["Ga", 0.5, 0.0, 0.1026], ["Ga", 0.6667, 0.3333, 0.1026], ["Ga", 0.8333, 0.6667, 0.1026], ["Ga", 0.8333, 0.1667, 0.1026], ["N", 0.1667, 0.6667, 0.1152], ["N", 0.3333, 1.0, 0.1152], ["N", 0.1667, 0.1667, 0.1152], ["N", 0.3333, 0.5, 0.1152], ["N", 0.5, 0.8333, 0.1152], ["N", 0.5, 0.3333, 0.1152], ["N", 0.6667, 0.6667, 0.1152], ["N", 0.8333, 1.0, 0.1152], ["N", 0.6667, 0.1667, 0.1152], ["N", 0.8333, 0.5, 0.1152], ["N", 0.0, 0.8333, 0.1152], ["N", 1.0, 0.3333, 0.1152], ["Ga", 0.1667, 0.6667, 0.1539], ["Ga", 0.3333, 1.0, 0.1539], ["Ga", 0.1667, 0.1667, 0.1539], ["Ga", 0.3333, 0.5, 0.1539], ["Ga", 0.5, 0.8333, 0.1539], ["Ga", 0.5, 0.3333, 0.1539], ["Ga", 0.6667, 0.6667, 0.1539], ["Ga", 0.8333, 1.0, 0.1539], ["Ga", 0.6667, 0.1667, 0.1539], ["Ga", 0.8333, 0.5, 0.1539], ["Ga", 0.0, 0.8333, 0.1539], ["Ga", 1.0, 0.3333, 0.1539], ["N", 0.0, 0.5, 0.1665], ["N", 0.1667, 0.8333, 0.1665], ["N", 0.0, 0.0, 0.1665], ["N", 0.1667, 0.3333, 0.1665], ["N", 0.3333, 0.6667, 0.1665], ["N", 0.3333, 0.1667, 0.1665], ["N", 0.5, 0.5, 0.1665], ["N", 0.6667, 0.8333, 0.1665], ["N", 0.5, 0.0, 0.1665], ["N", 0.6667, 0.3333, 0.1665], ["N", 0.8333, 0.6667, 0.1665], ["N", 0.8333, 0.1667, 0.1665], ["Ga", 0.0, 0.5, 0.2052], ["Ga", 0.1667, 0.8333, 0.2052], ["Ga", 0.0, 0.0, 0.2052], ["Ga", 0.1667, 0.3333, 0.2052], ["Ga", 0.3333, 0.6667, 0.2052], ["Ga", 0.3333, 0.1667, 0.2052], ["Ga", 0.5, 0.5, 0.2052], ["Ga", 0.6667, 0.8333, 0.2052], ["Ga", 0.5, 0.0, 0.2052], ["Ga", 0.6667, 0.3333, 0.2052], ["Ga", 0.8333, 0.6667, 0.2052], ["Ga", 0.8333, 0.1667, 0.2052], ["N", 0.1667, 0.6667, 0.2178], ["N", 0.3333, 1.0, 0.2178], ["N", 0.1667, 0.1667, 0.2178], ["N", 0.3333, 0.5, 0.2178], ["N", 0.5, 0.8333, 0.2178], ["N", 0.5, 0.3333, 0.2178], ["N", 0.6667, 0.6667, 0.2178], ["N", 0.8333, 1.0, 0.2178], ["N", 0.6667, 0.1667, 0.2178], ["N", 0.8333, 0.5, 0.2178], ["N", 0.0, 0.8333, 0.2178], ["N", 1.0, 0.3333, 0.2178], ["H", 0.3333, 1.0, 0.238], ["H", 0.1667, 0.1667, 0.238], ["H", 0.3333, 0.5, 0.238], ["H", 0.5, 0.8333, 0.238], ["H", 0.6667, 0.6667, 0.238], ["H", 0.6667, 0.1667, 0.238], ["H", 0.8333, 0.5, 0.238], ["H", 0.0, 0.8333, 0.238], ["H", 1.0, 0.3333, 0.238], ["O", 0.6333, 0.1075, 0.8045], ["Ba", 0.9228, 0.3048, 0.6135], ["O", 0.1218, 0.5342, 0.8723], ["Sc", 0.7664, 0.3065, 0.8154], ["O", 0.3318, 0.168, 0.5912], ["O", 0.6704, 0.7016, 0.7951], ["O", 0.2886, 0.856, 0.7353], ["Ba", 0.6274, 0.3811, 0.7604], ["O", 0.6465, 0.8027, 0.5908], ["Sc", 0.0309, 0.844, 0.9466], ["O", 0.9346, 0.6231, 0.64], ["O", 0.5133, 0.9966, 0.6903], ["O", 0.419, 0.7207, 0.7073], ["O", 0.5522, 0.4598, 0.5874], ["Ba", 0.8284, 0.717, 0.6734], ["O", 0.0254, 0.6843, 0.9255], ["O", 0.8691, 0.8944, 0.859], ["O", 0.6935, 0.5533, 0.9155], ["Ba", 0.0093, 0.179, 0.8627], ["Sc", 0.5351, 0.3664, 0.6684], ["O", 0.3022, 0.1815, 0.9628], ["O", 0.5062, 0.5015, 0.961], ["O", 0.5931, 0.6425, 0.8576], ["Ba", 0.1732, 0.1701, 0.6248], ["O", 0.1717, 0.5605, 0.7653], ["O", 0.8432, 0.292, 0.8506], ["Ba", 0.4178, 0.6947, 0.8807], ["O", 0.1687, 0.3518, 0.5949], ["Sc", 0.2331, 0.6208, 0.7275], ["Sc", 0.8345, 0.5239, 0.9336], ["O", 0.1899, 0.8586, 0.9667], ["O", 0.5747, 0.8966, 0.76], ["Sc", 0.91, 0.4615, 0.8734], ["O", 0.9812, 0.9934, 0.9631], ["O", 0.6326, 0.4628, 0.6352], ["O", 0.8754, 0.1392, 0.7347], ["Sc", 0.6375, 0.1469, 0.665], ["Sc", 0.7225, 0.1051, 0.7692], ["Ba", 0.0017, 0.1506, 0.6942], ["O", 0.5945, 0.1422, 0.7438], ["O", 0.6406, 0.2981, 0.6889], ["Sc", 0.1302, 0.1536, 0.9409], ["Sc", 0.3719, 0.504, 0.6886], ["Ba", 0.0843, 0.5489, 0.6656], ["O", 0.5143, 0.0109, 0.9619], ["O", 0.8543, 0.0437, 0.7881], ["O", 0.3491, 0.7, 0.83], ["O", 0.3204, 0.2998, 0.6734], ["Ba", 0.7335, 0.0182, 0.9338], ["Sc", 0.996, 0.5537, 0.7775], ["O", 0.4927, 0.1789, 0.6441], ["Sc", 0.5231, 0.2567, 0.6071], ["Ba", 0.1673, 0.7985, 0.611], ["O", 0.7796, 0.0822, 0.5902], ["Ba", 0.1396, 0.8293, 0.8846], ["O", 0.3457, 0.5996, 0.6579], ["Sc", 0.3427, 0.8479, 0.9463], ["O", 0.664, 0.83, 0.9646], ["O", 0.5695, 0.5429, 0.689], ["Ba", 0.6833, 0.9, 0.8242], ["O", 0.3644, 0.7423, 0.592], ["O", 0.1108, 0.3021, 0.964], ["Ba", 0.7718, 0.8391, 0.7542], ["O", 0.9923, 0.5333, 0.8169], ["Sc", 0.1598, 0.5298, 0.8328], ["O", 0.3102, 0.6691, 0.9618], ["Sc", 0.4306, 0.8101, 0.6687], ["O", 0.0888, 0.2369, 0.9097], ["O", 0.8542, 0.7175, 0.5905], ["O", 0.1205, 0.9847, 0.9189], ["Sc", 0.6543, 0.67, 0.943], ["O", 0.8676, 0.577, 0.7494], ["Ba", 0.4799, 0.5011, 0.8194], ["O", 0.5801, 0.9395, 0.6421], ["O", 0.8531, 0.2419, 0.666], ["O", 0.9976, 0.5466, 0.5918], ["O", 0.1863, 0.4352, 0.7095], ["O", 0.2602, 0.8152, 0.6591], ["Sc", 0.5699, 0.9318, 0.6037], ["O", 0.8821, 0.6286, 0.8684], ["Ba", 0.4318, 0.5631, 0.6133], ["Sc", 0.7543, 0.7171, 0.8808], ["O", 0.9219, 0.9366, 0.6425], ["O", 0.0203, 0.0112, 0.5885], ["O", 0.3633, 0.8527, 0.9083], ["O", 0.0815, 0.7703, 0.7779], ["O", 0.1777, 0.3657, 0.8242], ["Ba", 0.8454, 0.3461, 0.7178], ["O", 0.6646, 0.7867, 0.91], ["O", 0.0695, 0.624, 0.7115], ["O", 0.4983, 0.0509, 0.5893], ["O", 0.864, 0.3929, 0.9103], ["O", 0.0191, 0.8898, 0.7147], ["Ba", 0.3474, 0.8525, 0.7894], ["O", 0.8556, 0.3309, 0.7767], ["O", 0.669, 0.4145, 0.8089], ["O", 0.8344, 0.6806, 0.9623], ["Ba", 0.0667, 0.2717, 0.7747], ["Sc", 0.4946, 0.9421, 0.7288], ["Ba", 0.1207, 0.4669, 0.9277], ["O", 0.7173, 0.3405, 0.5911], ["Ba", 0.8738, 0.6988, 0.8191], ["O", 0.7191, 0.3678, 0.9624], ["Sc", 0.8479, 0.8893, 0.6065], ["Ba", 0.2811, 0.0101, 0.6891], ["Sc", 0.0581, 0.7652, 0.7371], ["Sc", 0.8001, 0.5403, 0.6102], ["Ba", 0.5042, 0.2842, 0.934]]}, "structure_after_r2scan": {"lattice_angstrom": [[9.567, 5.524, 0.0], [-9.567, 5.524, 0.0], [0.0, 0.0, 50.635]], "sites_fractional": [["Ga", 0.9958, 0.4972, 0.556], ["Ga", 0.1656, 0.8319, 0.5454], ["Ga", 0.0037, 0.0041, 0.5536], ["Ga", 0.1669, 0.3337, 0.5585], ["Ga", 0.3422, 0.6736, 0.557], ["Ga", 0.3328, 0.1701, 0.5547], ["Ga", 0.5201, 0.4992, 0.5527], ["Ga", 0.6703, 0.8302, 0.5541], ["Ga", 0.4984, 0.0061, 0.5538], ["Ga", 0.6701, 0.3338, 0.5546], ["Ga", 0.8298, 0.6653, 0.556], ["Ga", 0.8172, 0.1479, 0.5547], ["N", 0.1696, 0.6638, 0.5424], ["N", 0.3309, 0.002, 0.5407], ["N", 0.1689, 0.1718, 0.5419], ["N", 0.3418, 0.5023, 0.5448], ["N", 0.5049, 0.8392, 0.5423], ["N", 0.5011, 0.3254, 0.5403], ["N", 0.6739, 0.6719, 0.5396], ["N", 0.8346, 0.995, 0.5406], ["N", 0.6647, 0.1663, 0.5404], ["N", 0.8342, 0.5025, 0.5418], ["N", 0.9988, 0.8331, 0.541], ["N", 0.9945, 0.3265, 0.5442], ["Ga", 0.1671, 0.663, 0.5026], ["Ga", 0.3358, 0.0032, 0.5019], ["Ga", 0.1674, 0.1684, 0.5035], ["Ga", 0.3343, 0.4997, 0.5047], ["Ga", 0.5011, 0.8341, 0.5036], ["Ga", 0.5006, 0.3321, 0.5026], ["Ga", 0.6681, 0.6679, 0.5022], ["Ga", 0.8329, 0.9993, 0.5027], ["Ga", 0.6671, 0.1673, 0.5027], ["Ga", 0.833, 0.5004, 0.5035], ["Ga", 0.9965, 0.833, 0.5022], ["Ga", 0.9991, 0.3313, 0.5046], ["N", 0.0, 0.5, 0.4902], ["N", 0.1667, 0.8333, 0.4902], ["N", 0.0, 0.0, 0.4902], ["N", 0.1667, 0.3333, 0.4902], ["N", 0.3333, 0.6667, 0.4902], ["N", 0.3333, 0.1667, 0.4902], ["N", 0.5, 0.5, 0.4902], ["N", 0.6667, 0.8333, 0.4902], ["N", 0.5, 0.0, 0.4902], ["N", 0.6667, 0.3333, 0.4902], ["N", 0.8333, 0.6667, 0.4902], ["N", 0.8333, 0.1667, 0.4902], ["Ga", 0.0, 0.5, 0.4515], ["Ga", 0.1667, 0.8333, 0.4515], ["Ga", 0.0, 0.0, 0.4515], ["Ga", 0.1667, 0.3333, 0.4515], ["Ga", 0.3333, 0.6667, 0.4515], ["Ga", 0.3333, 0.1667, 0.4515], ["Ga", 0.5, 0.5, 0.4515], ["Ga", 0.6667, 0.8333, 0.4515], ["Ga", 0.5, 0.0, 0.4515], ["Ga", 0.6667, 0.3333, 0.4515], ["Ga", 0.8333, 0.6667, 0.4515], ["Ga", 0.8333, 0.1667, 0.4515], ["N", 0.1667, 0.6667, 0.4389], ["N", 0.3333, 1.0, 0.4389], ["N", 0.1667, 0.1667, 0.4389], ["N", 0.3333, 0.5, 0.4389], ["N", 0.5, 0.8333, 0.4389], ["N", 0.5, 0.3333, 0.4389], ["N", 0.6667, 0.6667, 0.4389], ["N", 0.8333, 1.0, 0.4389], ["N", 0.6667, 0.1667, 0.4389], ["N", 0.8333, 0.5, 0.4389], ["N", 0.0, 0.8333, 0.4389], ["N", 1.0, 0.3333, 0.4389], ["Ga", 0.1667, 0.6667, 0.4002], ["Ga", 0.3333, 1.0, 0.4002], ["Ga", 0.1667, 0.1667, 0.4002], ["Ga", 0.3333, 0.5, 0.4002], ["Ga", 0.5, 0.8333, 0.4002], ["Ga", 0.5, 0.3333, 0.4002], ["Ga", 0.6667, 0.6667, 0.4002], ["Ga", 0.8333, 1.0, 0.4002], ["Ga", 0.6667, 0.1667, 0.4002], ["Ga", 0.8333, 0.5, 0.4002], ["Ga", 0.0, 0.8333, 0.4002], ["Ga", 1.0, 0.3333, 0.4002], ["N", 0.0, 0.5, 0.3876], ["N", 0.1667, 0.8333, 0.3876], ["N", 0.0, 0.0, 0.3876], ["N", 0.1667, 0.3333, 0.3876], ["N", 0.3333, 0.6667, 0.3876], ["N", 0.3333, 0.1667, 0.3876], ["N", 0.5, 0.5, 0.3876], ["N", 0.6667, 0.8333, 0.3876], ["N", 0.5, 0.0, 0.3876], ["N", 0.6667, 0.3333, 0.3876], ["N", 0.8333, 0.6667, 0.3876], ["N", 0.8333, 0.1667, 0.3876], ["Ga", 0.0, 0.5, 0.3489], ["Ga", 0.1667, 0.8333, 0.3489], ["Ga", 0.0, 0.0, 0.3489], ["Ga", 0.1667, 0.3333, 0.3489], ["Ga", 0.3333, 0.6667, 0.3489], ["Ga", 0.3333, 0.1667, 0.3489], ["Ga", 0.5, 0.5, 0.3489], ["Ga", 0.6667, 0.8333, 0.3489], ["Ga", 0.5, 0.0, 0.3489], ["Ga", 0.6667, 0.3333, 0.3489], ["Ga", 0.8333, 0.6667, 0.3489], ["Ga", 0.8333, 0.1667, 0.3489], ["N", 0.1667, 0.6667, 0.3363], ["N", 0.3333, 1.0, 0.3363], ["N", 0.1667, 0.1667, 0.3363], ["N", 0.3333, 0.5, 0.3363], ["N", 0.5, 0.8333, 0.3363], ["N", 0.5, 0.3333, 0.3363], ["N", 0.6667, 0.6667, 0.3363], ["N", 0.8333, 1.0, 0.3363], ["N", 0.6667, 0.1667, 0.3363], ["N", 0.8333, 0.5, 0.3363], ["N", 0.0, 0.8333, 0.3363], ["N", 1.0, 0.3333, 0.3363], ["H", 0.3333, 1.0, 0.3162], ["H", 0.1667, 0.1667, 0.3162], ["H", 0.3333, 0.5, 0.3162], ["H", 0.5, 0.8333, 0.3162], ["H", 0.6667, 0.6667, 0.3162], ["H", 0.6667, 0.1667, 0.3162], ["H", 0.8333, 0.5, 0.3162], ["H", 0.0, 0.8333, 0.3162], ["H", 1.0, 0.3333, 0.3162], ["Ga", 0.9997, 0.5039, 0.0075], ["Ga", 0.1685, 0.8386, 0.0028], ["Ga", 0.9983, 0.9995, 0.9995], ["Ga", 0.1616, 0.3257, 0.998], ["Ga", 0.331, 0.6625, 0.9981], ["Ga", 0.3289, 0.1658, 0.9985], ["Ga", 0.4968, 0.4969, 0.997], ["Ga", 0.6619, 0.8313, 0.9988], ["Ga", 0.496, 0.9968, 0.9979], ["Ga", 0.6694, 0.3365, 0.9973], ["Ga", 0.8308, 0.6689, 0.9996], ["Ga", 0.8329, 0.1669, 0.0059], ["N", 0.1681, 0.6685, 0.0136], ["N", 0.3376, 0.0055, 0.0131], ["N", 0.1634, 0.1642, 0.0132], ["N", 0.3287, 0.4947, 0.011], ["N", 0.4957, 0.8308, 0.0121], ["N", 0.5012, 0.3327, 0.0111], ["N", 0.663, 0.6648, 0.0121], ["N", 0.8308, 0.9992, 0.0127], ["N", 0.6645, 0.1665, 0.0115], ["N", 0.8316, 0.5022, 0.0129], ["N", 0.9969, 0.8325, 0.0133], ["N", 0.9992, 0.3354, 0.0134], ["Ga", 0.1697, 0.6691, 0.0522], ["Ga", 0.3352, 0.0025, 0.0511], ["Ga", 0.1669, 0.1662, 0.0509], ["Ga", 0.3335, 0.4993, 0.05], ["Ga", 0.4994, 0.8331, 0.0504], ["Ga", 0.4995, 0.3335, 0.0499], ["Ga", 0.6652, 0.6658, 0.0505], ["Ga", 0.833, 0.9976, 0.0516], ["Ga", 0.6638, 0.1664, 0.051], ["Ga", 0.8305, 0.5004, 0.0518], ["Ga", 0.999, 0.8331, 0.0514], ["Ga", 0.0018, 0.3332, 0.0526], ["N", 0.0, 0.5, 0.0639], ["N", 0.1667, 0.8333, 0.0639], ["N", 0.0, 0.0, 0.0639], ["N", 0.1667, 0.3333, 0.0639], ["N", 0.3333, 0.6667, 0.0639], ["N", 0.3333, 0.1667, 0.0639], ["N", 0.5, 0.5, 0.0639], ["N", 0.6667, 0.8333, 0.0639], ["N", 0.5, 0.0, 0.0639], ["N", 0.6667, 0.3333, 0.0639], ["N", 0.8333, 0.6667, 0.0639], ["N", 0.8333, 0.1667, 0.0639], ["Ga", 0.0, 0.5, 0.1026], ["Ga", 0.1667, 0.8333, 0.1026], ["Ga", 0.0, 0.0, 0.1026], ["Ga", 0.1667, 0.3333, 0.1026], ["Ga", 0.3333, 0.6667, 0.1026], ["Ga", 0.3333, 0.1667, 0.1026], ["Ga", 0.5, 0.5, 0.1026], ["Ga", 0.6667, 0.8333, 0.1026], ["Ga", 0.5, 0.0, 0.1026], ["Ga", 0.6667, 0.3333, 0.1026], ["Ga", 0.8333, 0.6667, 0.1026], ["Ga", 0.8333, 0.1667, 0.1026], ["N", 0.1667, 0.6667, 0.1152], ["N", 0.3333, 1.0, 0.1152], ["N", 0.1667, 0.1667, 0.1152], ["N", 0.3333, 0.5, 0.1152], ["N", 0.5, 0.8333, 0.1152], ["N", 0.5, 0.3333, 0.1152], ["N", 0.6667, 0.6667, 0.1152], ["N", 0.8333, 1.0, 0.1152], ["N", 0.6667, 0.1667, 0.1152], ["N", 0.8333, 0.5, 0.1152], ["N", 0.0, 0.8333, 0.1152], ["N", 1.0, 0.3333, 0.1152], ["Ga", 0.1667, 0.6667, 0.1539], ["Ga", 0.3333, 1.0, 0.1539], ["Ga", 0.1667, 0.1667, 0.1539], ["Ga", 0.3333, 0.5, 0.1539], ["Ga", 0.5, 0.8333, 0.1539], ["Ga", 0.5, 0.3333, 0.1539], ["Ga", 0.6667, 0.6667, 0.1539], ["Ga", 0.8333, 1.0, 0.1539], ["Ga", 0.6667, 0.1667, 0.1539], ["Ga", 0.8333, 0.5, 0.1539], ["Ga", 0.0, 0.8333, 0.1539], ["Ga", 1.0, 0.3333, 0.1539], ["N", 0.0, 0.5, 0.1665], ["N", 0.1667, 0.8333, 0.1665], ["N", 0.0, 0.0, 0.1665], ["N", 0.1667, 0.3333, 0.1665], ["N", 0.3333, 0.6667, 0.1665], ["N", 0.3333, 0.1667, 0.1665], ["N", 0.5, 0.5, 0.1665], ["N", 0.6667, 0.8333, 0.1665], ["N", 0.5, 0.0, 0.1665], ["N", 0.6667, 0.3333, 0.1665], ["N", 0.8333, 0.6667, 0.1665], ["N", 0.8333, 0.1667, 0.1665], ["Ga", 0.0, 0.5, 0.2052], ["Ga", 0.1667, 0.8333, 0.2052], ["Ga", 0.0, 0.0, 0.2052], ["Ga", 0.1667, 0.3333, 0.2052], ["Ga", 0.3333, 0.6667, 0.2052], ["Ga", 0.3333, 0.1667, 0.2052], ["Ga", 0.5, 0.5, 0.2052], ["Ga", 0.6667, 0.8333, 0.2052], ["Ga", 0.5, 0.0, 0.2052], ["Ga", 0.6667, 0.3333, 0.2052], ["Ga", 0.8333, 0.6667, 0.2052], ["Ga", 0.8333, 0.1667, 0.2052], ["N", 0.1667, 0.6667, 0.2178], ["N", 0.3333, 1.0, 0.2178], ["N", 0.1667, 0.1667, 0.2178], ["N", 0.3333, 0.5, 0.2178], ["N", 0.5, 0.8333, 0.2178], ["N", 0.5, 0.3333, 0.2178], ["N", 0.6667, 0.6667, 0.2178], ["N", 0.8333, 1.0, 0.2178], ["N", 0.6667, 0.1667, 0.2178], ["N", 0.8333, 0.5, 0.2178], ["N", 0.0, 0.8333, 0.2178], ["N", 1.0, 0.3333, 0.2178], ["H", 0.3333, 1.0, 0.238], ["H", 0.1667, 0.1667, 0.238], ["H", 0.3333, 0.5, 0.238], ["H", 0.5, 0.8333, 0.238], ["H", 0.6667, 0.6667, 0.238], ["H", 0.6667, 0.1667, 0.238], ["H", 0.8333, 0.5, 0.238], ["H", 0.0, 0.8333, 0.238], ["H", 1.0, 0.3333, 0.238], ["O", 0.626, 0.0417, 0.807], ["Ba", 0.9126, 0.2783, 0.6136], ["O", 0.1114, 0.4893, 0.8743], ["Sc", 0.7589, 0.2404, 0.8191], ["O", 0.3445, 0.1822, 0.591], ["O", 0.6575, 0.6353, 0.7964], ["O", 0.2705, 0.7869, 0.7371], ["Ba", 0.6148, 0.3176, 0.7667], ["O", 0.6603, 0.7955, 0.591], ["Sc", 0.0228, 0.8307, 0.9464], ["O", 0.8995, 0.5578, 0.6408], ["O", 0.4953, 0.9407, 0.6913], ["O", 0.4, 0.662, 0.7063], ["O", 0.6132, 0.5035, 0.583], ["Ba", 0.83, 0.6728, 0.6766], ["O", 0.0366, 0.6676, 0.9281], ["O", 0.8872, 0.8466, 0.8609], ["O", 0.7019, 0.5442, 0.917], ["Ba", 0.0248, 0.1329, 0.8685], ["Sc", 0.5199, 0.3157, 0.668], ["O", 0.3083, 0.1767, 0.963], ["O", 0.5062, 0.5019, 0.9609], ["O", 0.5894, 0.6024, 0.859], ["Ba", 0.1714, 0.1505, 0.626], ["O", 0.1531, 0.4923, 0.7654], ["O", 0.8319, 0.2276, 0.8557], ["Ba", 0.4087, 0.651, 0.8818], ["O", 0.1659, 0.3361, 0.5948], ["Sc", 0.2162, 0.5609, 0.7277], ["Sc", 0.8394, 0.5062, 0.9345], ["O", 0.1822, 0.8566, 0.9674], ["O", 0.5613, 0.8349, 0.7597], ["Sc", 0.9006, 0.4098, 0.8753], ["O", 0.9881, 0.9799, 0.9639], ["O", 0.5888, 0.3923, 0.6315], ["O", 0.8602, 0.0878, 0.736], ["Sc", 0.6226, 0.0929, 0.6664], ["Sc", 0.7076, 0.0431, 0.7701], ["Ba", 0.9875, 0.1052, 0.6948], ["O", 0.5748, 0.0806, 0.7459], ["O", 0.6246, 0.2469, 0.689], ["Sc", 0.1385, 0.1421, 0.9417], ["Sc", 0.3622, 0.4596, 0.6875], ["Ba", 0.0645, 0.494, 0.6672], ["O", 0.49, 0.9857, 0.9617], ["O", 0.842, 0.9791, 0.7879], ["O", 0.336, 0.6288, 0.8311], ["O", 0.3099, 0.2518, 0.6737], ["Ba", 0.6643, 0.9849, 0.9274], ["Sc", 0.9823, 0.4876, 0.7798], ["O", 0.4716, 0.1173, 0.6459], ["Sc", 0.5103, 0.1978, 0.6095], ["Ba", 0.1436, 0.7453, 0.6129], ["O", 0.755, 0.0737, 0.5884], ["Ba", 0.1173, 0.7922, 0.8839], ["O", 0.3312, 0.55, 0.6562], ["Sc", 0.3164, 0.8239, 0.9456], ["O", 0.6661, 0.8309, 0.9633], ["O", 0.5614, 0.4988, 0.6861], ["Ba", 0.6897, 0.8499, 0.8261], ["O", 0.366, 0.7149, 0.5927], ["O", 0.0974, 0.2788, 0.9646], ["Ba", 0.7575, 0.7753, 0.7553], ["O", 0.9758, 0.4599, 0.8195], ["Sc", 0.1459, 0.4651, 0.8357], ["O", 0.2973, 0.6551, 0.9628], ["Sc", 0.4128, 0.7584, 0.6684], ["O", 0.1673, 0.2575, 0.91], ["O", 0.8788, 0.7041, 0.5921], ["O", 0.1053, 0.964, 0.9173], ["Sc", 0.6605, 0.6684, 0.9433], ["O", 0.8532, 0.5126, 0.7529], ["Ba", 0.4635, 0.4477, 0.8224], ["O", 0.5642, 0.8957, 0.6422], ["O", 0.8399, 0.1905, 0.6671], ["O", 0.9856, 0.5128, 0.5915], ["O", 0.1729, 0.3826, 0.7076], ["O", 0.2388, 0.7607, 0.6606], ["Sc", 0.5598, 0.9008, 0.6036], ["O", 0.8727, 0.5764, 0.8711], ["Ba", 0.4286, 0.5245, 0.612], ["Sc", 0.7504, 0.6776, 0.8822], ["O", 0.9365, 0.8988, 0.6443], ["O", 0.0048, 0.004, 0.5896], ["O", 0.3763, 0.8332, 0.9089], ["O", 0.0711, 0.7035, 0.781], ["O", 0.1644, 0.3001, 0.828], ["Ba", 0.8224, 0.2909, 0.7199], ["O", 0.6587, 0.7634, 0.9087], ["O", 0.048, 0.561, 0.7131], ["O", 0.474, 0.0134, 0.5899], ["O", 0.8624, 0.3642, 0.9135], ["O", 0.0025, 0.8234, 0.7174], ["Ba", 0.3365, 0.7782, 0.7904], ["O", 0.8374, 0.2659, 0.7793], ["O", 0.6597, 0.3475, 0.8146], ["O", 0.8341, 0.6698, 0.9629], ["Ba", 0.0497, 0.2074, 0.7768], ["Sc", 0.4769, 0.8836, 0.7297], ["Ba", 0.1266, 0.4495, 0.9287], ["O", 0.6988, 0.3094, 0.5906], ["Ba", 0.8588, 0.6295, 0.8209], ["O", 0.7098, 0.3568, 0.9622], ["Sc", 0.8526, 0.855, 0.6088], ["Ba", 0.2659, 0.9598, 0.6893], ["Sc", 0.0443, 0.7012, 0.7397], ["Sc", 0.7705, 0.501, 0.6088], ["Ba", 0.4979, 0.2942, 0.9315]]}, "definitions": "The barrier for holes is the channel's valence edge less the insulator's, and that for electrons is the insulator's conduction edge less the channel's. By our own rule, the glass's valence edge passes over one filled level for every 20 anions, which in oxides usually puts it 0.2 to 0.7 eV under the highest, and with nitrogen can put it further. Its conduction edge passes over up to as many empty levels that are spread over fewer than ten atoms.", "run_times": ["r²SCAN and HSE06 on the channel's crystal (4 atoms): 11 s on 16 vCPUs (Intel Xeon).", "melt, quench and vibrations of the glass with PET-MAD, 6 runs (99 atoms): 822 to 1,920 s each on 4 vCPUs (AMD EPYC, Intel Xeon).", "r²SCAN relaxation of the glass in the DFT code, 6 runs (99 atoms): 348 to 1,163 s each on 16 vCPUs (Intel Xeon).", "levels of the glass in the DFT code, once with HSE06 and twice with dielectric-dependent PBE0, 6 runs (99 atoms): 363 to 711 s each on 16 vCPUs (AMD EPYC, Intel Xeon).", "melt and quench of the insulator on the channel with PET-MAD, 10 runs (276 atoms): 1,016 to 2,863 s each on 16 vCPUs (AMD EPYC, Intel Xeon).", "r²SCAN relaxation of the stack in the DFT code, 10 runs (366 atoms): 542 to 1,693 s each on 16 vCPUs (Intel Xeon)."]}